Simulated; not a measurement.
{"formula": "La4SbSe2S", "space_group": "Imma", "property": "Bader charges", "method": {"name": "r²SCAN+rVV10, with Bader's analysis of the density", "program": "our DFT code", "known_error": "In our tests on over 100 crystals, our DFT code's and VASP's mean charges of an element differed by 0.01 e in the median, and by about 0.3 e at most, in perchlorates, where our DFT code's match a calculation with all the electrons."}, "notes": ["Sites are numbered by element in the order of the structure's list, and are given only where an element's atoms differ by 0.05 e or more.", "A Bader charge is not an oxidation state: in a salt it's usually smaller, and in an alloy it also counts how the atoms share the space.", "Our own script averages the atoms' charges, and gives any maximum of the density on a bond between two like atoms of a non-metal or metalloid to those atoms.", "Electrons between the atoms, as in an electride, count as an atom's unless the density has a maximum there.", "The values leave out spin–orbit coupling."], "structure": {"cell": {"a": 8.679, "b": 8.72, "c": 12.31}, "sites": [["La", "8h", 0, 0.0104, 0.7452], ["La", "8i", 0.2399, 0.25, 0.5056], ["Sb", "4a", 0, 0, 0], ["Se", "4b", 0, 0, 0.5], ["Se", "4c", 0.25, 0.25, 0.25], ["S", "4d", 0.25, 0.25, 0.75]], "relaxed_in": "r²SCAN+rVV10", "starting_structure": "a calculated one from the Alexandria database"}, "values": {"mean_charges_e": {"La": 1.56, "Sb": -1.69, "Se": -1.5, "S": -1.57}, "charges_of_unlike_sites_e": {"Se1": -1.54, "Se2": -1.45}, "mean_basin_volumes_Å3": {"La": 23.7, "Sb": 40.9, "Se": 33.6, "S": 30.1}}, "ground_state": {"method": "r²SCAN+rVV10", "program": "our DFT code", "energy_above_hull_meV_per_atom": 33, "magnetic_order": "none"}, "run_times": {"this_property": ["Our DFT code, r²SCAN+rVV10 single point with Bader charges (16 atoms, 192 k-points): 32 s on 16 vCPUs (Intel Xeon)."]}}